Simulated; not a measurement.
{"formula": "TlBaVF6", "space_group": "P3m1", "property": "band gap", "method": {"name": "HSE06, without phonons or spin–orbit coupling, but for the values that name the coupling", "program": "dft", "known_error": "In our tests on 44 magnetic insulators of 3d metals, HSE06 missed the measured gap, mostly an edge of absorption, by 0.7 eV on average, and was usually too wide."}, "notes": ["The least direct gap is taken within one spin.", "Excitations within a partly filled d shell can absorb light far below this gap.", "That is with the moments along c, and is only an estimate, since a magnet's band edges may be other states in the two methods.", "The remaining notes are on the crystal's structure and ground state.", "r²SCAN+U can choose the wrong magnetic order, or give one to a crystal that really has none."], "caution": "The crystal's structure or ground state is in some doubt; see the notes after the results.", "structure": {"cell": {"a": 5.815, "c": 4.604}, "sites": [["Tl", "1a", 0, 0, 0], ["Ba", "1b", "1/3", "2/3", 0.4405], ["V", "1c", "2/3", "1/3", 0.7432], ["F", "3d", 0.4988, 0.5012, 0.9566], ["F", "3d", 0.8249, 0.1751, 0.5027]], "relaxed_in": "r²SCAN+U (U = 1 eV on V)", "starting_structure": "a calculated one from the Alexandria database"}, "values": {"band_gap_eV": 3.63, "gap_type": "indirect", "valence_top_at": "K", "conduction_bottom_at": "Γ", "least_direct_gap_eV": 3.69, "least_direct_gap_at": "K", "band_gap_with_spin_orbit_eV": 3.62, "sizes_of_the_largest_moments_within_atomic_spheres_μB": {"V": 1.54}}, "ground_state": {"method": "r²SCAN+U", "program": "dft", "energy_above_hull_meV_per_atom": 0, "band_gap_eV": 1.87, "band_gap_with_spin_orbit_eV": 1.86, "magnetic_order": "ferromagnetic", "kind_of_order_is_decided_in_this_method": false}, "notes_on_the_results": {"notes": ["Both edges belong to the majority spin.", "The gap with spin–orbit coupling is HSE06's, less the 0.01 eV that the coupling takes from the gap in r²SCAN+U on this structure.", "The remaining notes are on the crystal's structure and ground state.", "The magnetic order is undecided, since the lowest states are too close to rank with confidence."]}, "run_times": {"this_property": ["HSE06 single point with band energies (9 atoms, 60 k-points, bands at 3 k-points, spin-polarised): 32 s on 16 vCPUs (AMD EPYC)."]}}